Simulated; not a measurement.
{"formula": "SrCa", "space_group": "Pmma", "property": "orbital make-up of the electronic states", "method": {"name": "r²SCAN, with Löwdin's projections of the states", "program": "our DFT code", "known_error": "In our tests on 61 crystals, our DFT code and VASP agreed within 0.05 eV on a centre and 1 point on a share nine times in ten, but another choice of orbitals often changes a share by 10 to 60% of itself, and typically moves a centre by 0.1 eV, or by 0.3 for an early metal's d and 0.7 for a metal's p."}, "notes": ["Our DFT code projects the states on free atoms' orbitals, made orthogonal by Löwdin's method, and our own script averages over energy, so counts and shares are approximate."], "caution": "The crystal's structure or ground state is in some doubt; see the notes after the results.", "structure": {"cell": {"a": 6.711, "b": 4.132, "c": 7.144}, "sites": [["Sr", "2e", 0.25, 0, 0.1717], ["Ca", "2f", 0.25, 0.5, 0.6633]], "relaxed_in": "r²SCAN", "starting_structure": "a calculated one from the Alexandria database"}, "values": {"shares_at_the_fermi_level_percent": null}, "ground_state": {"method": "r²SCAN", "program": "our DFT code", "energy_above_hull_meV_per_atom": 0, "magnetic_order": "ferrimagnetic", "kind_of_order_is_decided_in_this_method": false}, "notes_on_the_results": {"notes": ["This analysis names no shell of its elements.", "A run for this analysis departs from the ground state's: the energy differs by over 25 meV per atom. So one of the two isn't converged, or they are in different states. For that reason its figures, which follow, don't count as the crystal's values. States at the Fermi level, per eV and per atom of each element: Sr 4d 0.489 and Ca 3d 0.245. So the states there are 52% Sr 4d, 26% Ca 3d and 22% in other orbitals. The d shells of Sr and Ca are wide enough to take in part of their neighbours' states, so their shares can be too high. All the states, of both spins, per eV and atom: 0.473 at the Fermi level. Below it they average 0.873 over 0.3 eV and 0.802 over 1.5 eV, and above it 1.789 and 1.517. Averaged over about 0.1 eV, the curve that gives those means has 1.042 at its own Fermi level, so the figures at the Fermi level depend much on how the states are smeared and sampled. Within 1.5 eV of the Fermi level, and averaged over about 0.1 eV, that density is highest (2.40) at +0.35 eV, and stays above half of that from +0.03 to +0.72 eV. It is lowest (0.59) at the lower end of that range.", "The remaining notes are on the crystal's structure and ground state.", "The magnetic order is undecided, since a rougher run with opposed spins, which are slight within the atomic spheres, ended near or below parallel spins and wasn't followed up. DFT often gives a metal weak moments that the real one lacks, so this one's may not be real."]}, "run_times": {"this_property": ["Our DFT code, r²SCAN single point with density of states, 4 runs (4 atoms, 1,440-point k-mesh for the density of states, spin-polarised): from 20 s (270 k-points) to 2.0 min (832 k-points) on 16 vCPUs, summing to 4.2 min."]}}